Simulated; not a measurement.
{"formula": "Ag2SbTe5", "space_group": "P-1", "property": "electric field gradients and quadrupole couplings", "method": {"name": "r²SCAN+rVV10", "program": "dft", "known_error": "In our tests on 74 crystals, 83 quadrupole couplings of various elements lay typically 10% from the measured ones, and within 25% four times in five, though small ones can be far off."}, "notes": ["The gradients are for atoms at rest. Vzz is the tensor's principal value of largest size. A coupling is the size of eQVzz/h, for the isotope's tabulated quadrupole moment Q (Stone, IAEA, INDC(NDS)-0833, 2021). A site's number counts its element's sites in the structure's order.", "Spin–orbit coupling is left out, which can move the gradients at and beside Sb and Te. In our tests it moved some heavy elements' by next to nothing, and Bi's in Bi₂Se₃ by over half."], "caution": "Some of these results are doubtful; see the notes after them.", "structure": {"cell": {"a": 6.188, "b": 6.817, "c": 6.84, "alpha": 78.5, "beta": 63.1, "gamma": 63.86}, "sites": [["Ag", "1a", 0, 0, 0], ["Ag", "1d", 0.5, 0, 0], ["Sb", "1g", 0, 0.5, 0.5], ["Te", "1h", 0.5, 0.5, 0.5], ["Te", "2i", 0.2222, 0.0084, 0.5473], ["Te", "2i", 0.2697, 0.4522, 0.0076]], "relaxed_in": "r²SCAN+rVV10", "starting_structure": "a calculated one from the Alexandria database"}, "values": {"sites": {"Ag1": {"Vzz_1e21_V_per_m2": -12.6, "asymmetry": 0.42}, "Ag2": {"Vzz_1e21_V_per_m2": -12.4, "asymmetry": 0.44}, "Sb": {"Vzz_1e21_V_per_m2": 6.75, "asymmetry": 0.04, "Vzz_axis": "along a (towards a neighbouring Te)", "isotope": "121Sb", "quadrupole_coupling_size_MHz": 88.6, "highest_NQR_line_MHz": 26.6}, "Te1": {"Vzz_1e21_V_per_m2": -5.23, "asymmetry": 0.47}, "Te2": {"Vzz_1e21_V_per_m2": -30.9, "asymmetry": 0.2}, "Te3": {"Vzz_1e21_V_per_m2": -31.2, "asymmetry": 0.16}}}, "ground_state": {"method": "r²SCAN+rVV10", "program": "dft", "energy_above_hull_meV_per_atom": 93, "magnetic_order": "none"}, "notes_on_the_results": {"notes": ["At Sb, a coarser mesh of k-points changes the gradient by 15%.", "By Löwdin's projections, Sb's p orbital along the axis of Vzz holds 0.98 electrons, and the two across it 1.02 each on average. These counts move charge from anions to cations, so they compare only between sites with like neighbours, and to about 0.03 electron. In our tests an imbalance of under 0.2 electron followed the gradient poorly.", "At Ag1, Ag2, Te1, Te2 and Te3, a coarser mesh of k-points may change the gradient by up to a quarter, or by 0.04 × 10²¹ V/m² where it is small."]}, "run_times": {"this_property": ["r²SCAN+rVV10 single point with electric field gradients, 2 runs (8 atoms): 28 s (990 k-points) and 69 s (1,872 k-points) on 16 vCPUs (AMD EPYC).", "r²SCAN+rVV10 single point (8 atoms, 448 k-points): 38 s on 16 vCPUs (Intel Xeon).", "Together these used 36 vCPU-minutes."]}}